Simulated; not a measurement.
{"formula": "Y2AuGa3", "space_group": "P3m1", "property": "optical response and colour of a metal", "method": {"name": "r²SCAN", "program": "dft", "known_error": "In our tests on 21 metals, its reflectance near 633 nm missed the measured one by 4 percentage points in the median, but by 19 to 28 in copper, TiN and AuAl₂, and in an earlier test by 38 in VN."}, "notes": ["The spectrum is that of independent particles, without local fields or spin–orbit coupling. The free electrons' damping isn't calculated, but taken as 0.1 eV. The transitions between bands are smeared by 0.1 eV, and their lifetimes, which would smooth peaks and dips, are left out.", "A reflectance is a flat surface's at normal incidence, and the colour is that of its mirror reflection in daylight. They and ε are means over polarisations. The film is free-standing and has that mean ε, and the sunlight is AM1.5G. The sphere is far smaller than the wavelength, and a value for a range is a mean over photon energy.", "The lowest plasmon is taken as the first energy at which ε₁ rises through zero with an ε₂ under 2, or under 5 if that zero is sharp. The strongest peak of energy loss can lie far higher. Over 8 eV ε₁ often grazes zero, so the plasmon can be many eV wide, and another zero could have counted. Its energy hasn't been tested against measurement."], "values": {"unscreened_plasma_energy_of_free_electrons_eV": 2.36, "least_unscreened_plasma_energy_over_polarisations_eV": 1.44, "polarisation_of_plasmon_and_onset": "across c", "lowest_plasmon_eV": 13.5, "interband_onset_eV": null, "reflectance_percent": {"450 nm": 54, "550 nm": 61, "633 nm": 58, "650 nm": 57}, "permittivity_at_633_nm": {"ε1": 9.0, "ε2": 32}, "interband_ε2": {"0.5 eV": 10, "0.75 eV": 15, "1 eV": 22, "1.25 eV": 35, "1.5 eV": 29, "2 eV": 33, "3 eV": 15, "5 eV": 8.7}, "colour_CIELAB": {"L*": 82, "a*": -3, "b*": 5, "C*": 6}, "sunlight_absorbed_by_an_opaque_piece_percent": 45, "daylight_through_a_10_nm_film_percent": 15, "width_of_hyperbolic_range_eV": 0.02, "absorption_of_a_small_sphere_in_water_um2_per_um3": {"400 to 700 nm": 12, "700 to 1350 nm": 3.2}, "mean_interband_ε2_from_800_to_2500_nm": 23}, "structure": {"cell": {"a": 4.442, "c": 7.285}, "sites": [["Y", "1a", 0, 0, 0], ["Y", "1a", 0, 0, 0.4779], ["Au", "1b", "1/3", "2/3", 0.2042], ["Ga", "1b", "1/3", "2/3", 0.7827], ["Ga", "1c", "2/3", "1/3", 0.2685], ["Ga", "1c", "2/3", "1/3", 0.6891]], "relaxed_in": "r²SCAN", "starting_structure": "a calculated one, made by putting other elements into a structure from the Materials Project or the Crystallography Open Database and relaxing it with the learned potential PET-OMat"}, "ground_state": {"method": "r²SCAN", "program": "dft", "energy_above_hull_meV_per_atom": 29, "magnetic_order": "none"}, "notes_on_the_results": {"notes": ["The free electrons' plasma energy is 2.36 eV (2.7 across c and 1.4 along c). The plasmon is given for light polarised across c, where the crystal conducts best. That polarisation's ε₁ first rises through zero at 0.46 eV, but with an ε₂ of 20 that is too damped to count as a plasmon. The lowest zero that is sharp, or has little loss, is the plasmon at 13.50 eV.", "Up to 8 eV, the mean ε₂ of the transitions between bands has local peaks of 35 at 1.3 eV and 33 at 2.0 eV. For light polarised across c, the ε₂ of the transitions between bands is already over 1 at 0.3 eV, the lowest energy that is looked at, so no onset is given. A clear window, in which it stays under 1 just above the plasmon, is looked for only where the plasmon lies under 5 eV.", "At 633 nm, by axis, ε is 16 + 28i across c and −5.2 + 39i along c. Depending on the polarisation, it reflects 55% across c and 66% along c, a contrast of 11 points.", "The absorption of a small sphere of it in water has no strong, clear peak between 0.5 and 5 eV, but rises to 62 μm² per μm³ by 5 eV. The sphere's plasmon needs ε₁ near −3.5 and a small ε₂.", "From 2.69 eV to 4.04 eV, ε₁ is negative for one polarisation and positive for another, and that is the widest of several such stretches. But to count as hyperbolic it has to be larger in size than ε₂ in both, and no such range is 0.05 eV wide. Within that stretch it comes nearest at 3.52 eV, where ε is 1.0 + 14i across c and −2.7 + 9.0i along c."]}, "run_times": {"this_property": ["r²SCAN single point with independent-particle optics (6 atoms, 576 k-points, 47 empty bands, k·p interpolation between the k-points): 13 min on 4 vCPUs (AMD EPYC)."]}}